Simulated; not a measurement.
{"formula": "Na4MgSi2Se6", "space_group": "C2", "property": "Seebeck coefficient against doping and temperature", "of": {"carriers": "electrons"}, "method": {"name": "Boltzmann equation at a constant relaxation time, on r²SCAN's bands with spin–orbit coupling", "program": "The DFT code and BoltzTraP2 26.3.1", "known_error": "In our only tests with gaps over 1 eV in r²SCAN, on three oxides and TiCoSb, whose gaps reach 2.2 eV, it fell short of all 14 measured coefficients, typically by a third."}, "notes": ["BoltzTraP2 interpolated the bands from 422 k-points that symmetry leaves distinct, and misses further points near the edges by about 1 meV.", "Each mass is that of one parabolic band with as many electrons and the same conductivity or Seebeck coefficient.", "The values without an axis are for grains of all orientations side by side. In so low a symmetry the axes are the conductivity's principal ones, which are found anew at each doping and temperature.", "While one sign of carrier conducts, the coefficient depends on how the relaxation time changes with energy, and not on its length. The second set of values has scattering in proportion to the density of states, which in doped crystals missed measurements by more, nearly always falling short, and sometimes had the wrong sign.", "The highest power factor is sought among the dopings of 10¹⁷ to 10²¹ per cm³ that give the coefficient the carriers' own sign, and leave the Fermi level within 0.5 eV of the gap.", "Doping only moves the Fermi level in the static crystal's bands, which is crude at 10²¹ per cm³. Phonon drag and polarons are left out, and whether the crystal can be so doped or so heated isn't calculated.", "The remaining notes are on the crystal's structure and ground state.", "The gap in r²SCAN is typically 20 to 30% too narrow, by our tests."], "structure": {"cell": {"a": 7.655, "b": 11.856, "c": 7.052, "beta": 106.79}, "sites": [["Na", "2a", 0, 0, 0], ["Na", "2a", 0, 0.3125, 0], ["Na", "2a", 0, 0.6369, 0], ["Na", "2b", 0, 0.4664, 0.5], ["Mg", "2b", 0, 0.8257, 0.5], ["Si", "4c", 0.1584, 0.1507, 0.5543], ["Se", "4c", 0.2298, 0.9856, 0.7305], ["Se", "4c", 0.2313, 0.8041, 0.2553], ["Se", "4c", 0.2355, 0.6598, 0.7153]], "relaxed_in": "r²SCAN", "starting_structure": "a calculated one from the Materials Project"}, "values": {"net_doping_per_cm3": [1e+18, 1e+19, 1e+20, 1e+21], "seebeck_coefficient_microvolt_per_K": {"300 K": [-538, -344, -175, -62], "600 K": [-659, -461, -270, -104], "900 K": [-712, -514, -318, -134]}, "seebeck_coefficient_with_scattering_by_density_of_states_microvolt_per_K": {"300 K": [-458, -263, -92, -25], "600 K": [-564, -367, -180, -49], "900 K": [-631, -433, -240, -77]}, "seebeck_coefficient_by_axis_microvolt_per_K": {"best conducting": {"300 K": [-539, -344, -172, -61], "600 K": [-656, -458, -267, -106], "900 K": [-712, -514, -318, -137]}, "second": {"300 K": [-529, -334, -165, -58], "600 K": [-647, -449, -259, -97], "900 K": [-701, -503, -308, -126]}, "third": {"300 K": [-594, -399, -233, -72], "600 K": [-713, -515, -318, -111], "900 K": [-742, -544, -344, -139]}}, "conductivity_over_relaxation_time_1e18_per_ohm_m_s": {"300 K": [0.036, 0.35, 3.5, 28], "600 K": [0.031, 0.3, 3.0, 24], "900 K": [0.025, 0.25, 2.4, 20]}, "conductivity_over_relaxation_time_by_axis_1e18_per_ohm_m_s": {"best conducting": {"300 K": [0.056, 0.56, 5.5, 40], "600 K": [0.048, 0.47, 4.6, 36], "900 K": [0.039, 0.39, 3.8, 31]}, "second": {"300 K": [0.043, 0.43, 4.0, 30], "600 K": [0.034, 0.34, 3.2, 25], "900 K": [0.026, 0.26, 2.6, 20]}, "third": {"300 K": [0.0071, 0.073, 0.84, 13], "600 K": [0.01, 0.1, 1.1, 11], "900 K": [0.01, 0.1, 1.0, 9.2]}}, "fermi_level_above_the_conduction_band_bottom_eV": {"300 K": [-0.09, -0.03, 0.05, 0.18], "600 K": [-0.25, -0.13, -0.01, 0.17], "900 K": [-0.45, -0.27, -0.09, 0.13]}, "conductivity_mass_in_electron_masses": {"300 K": [0.79, 0.79, 0.82, 1.0], "600 K": [0.92, 0.92, 0.95, 1.2], "900 K": [1.1, 1.1, 1.2, 1.4]}, "seebeck_mass_in_electron_masses": {"300 K": [1.4, 1.4, 1.7, 2.1], "600 K": [1.8, 1.8, 1.9, 1.9], "900 K": [1.8, 1.8, 1.8, 1.7]}, "highest_power_factor_over_relaxation_time_1e10_W_per_m_K2_s": {"300 K": 14, "600 K": 31, "900 K": 40}, "doping_at_that_power_factor_per_cm3": {"300 K": 4e+20, "600 K": 5e+20, "900 K": 6e+20}, "seebeck_coefficient_at_that_power_factor_microvolt_per_K": {"300 K": -104, "600 K": -156, "900 K": -178}, "gap_of_these_bands_eV": 3.25}, "ground_state": {"method": "r²SCAN", "program": "dft", "energy_above_hull_meV_per_atom": 0, "magnetic_order": "none"}, "notes_on_the_results": {"notes": ["The bands have a gap of 3.25 eV, against a gap of 3.30 eV without spin–orbit coupling.", "Within 0.3 eV of their bottom, the conduction bands have minima at the zone-boundary point k = (0, 0, 0.5) (one valley), at a point near k = (0.33, 1, −0.33) (2 valleys, in one spin–orbit branch, 0.11 eV higher) and at a point near k = (0.33, 1, −0.33) (2 valleys, in one spin–orbit branch, 0.13 eV higher). Here k is in the reciprocal axes of the conventional cell. Valleys with a barrier of under 15 meV between them count as one. Where the coupling parts the spins, a valley that is named for a point may lie beside it."]}, "run_times": {"this_property": ["r²SCAN+SOC single point with band energies, 4 runs (13 atoms, 30 k-points): from 74 s (bands at 48 k-points) to 3.6 min (bands at 154 k-points) on 16 vCPUs (Intel Xeon), summing to 8.2 min.", "BoltzTraP2, band interpolation and Boltzmann transport (13 atoms, 26 bands, 422 irreducible k-points): 5 s on 4 vCPUs (AMD EPYC).", "BoltzTraP2, band interpolation and search for valleys (13 atoms, 26 bands, 422 irreducible k-points): 2 s on 4 vCPUs (AMD EPYC).", "Together these used 2.2 vCPU-hours."]}}